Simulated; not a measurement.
{"formula": "Rb2CeTe3", "space_group": "C2/m", "property": "refractive index and optical absorption", "method": {"name": "r²SCAN+rVV10 by independent particles, moved to HSE06's gap, without excitons, local fields, phonons or spin–orbit coupling", "program": "dft", "known_error": "In our tests on 54 crystals with direct gaps over 1.2 eV, it missed the refractive index measured below the gap by 3% on average, while Abbe numbers were about a quarter too high, and absorption near the edge was often only half the measured."}, "notes": ["If p, d or f levels of Te form a band edge, spin–orbit coupling mixes them, which can brighten a weak or forbidden transition, though not one that parity forbids. r²SCAN+rVV10 misplaces the f levels of Ce, so the transitions from or to them are unreliable.", "The onsets share the error of HSE06's gap. In our three tests on gaps that end in an empty f level, HSE06 without spin–orbit coupling lay 0 to 1.1 eV above the measured optical gap.", "The remaining notes are on the crystal's structure and ground state.", "r²SCAN leaves the 4f electron of trivalent Ce at the Fermi level, which can make an insulator a metal. A partly filled 4f shell has several states in r²SCAN, and a calculation can end in one that is up to 0.1 eV per atom above the lowest.", "Without spin–orbit coupling, a narrow gap in r²SCAN+rVV10 of a compound of Sb, Te, Hg or Tl can be too wide as well as too narrow.", "With spin–orbit coupling a gap in r²SCAN+rVV10 is usually too narrow, so it needn't be nearer the real one than the gap without."], "caution": "Some of these results are doubtful; see the notes after them.", "values": {"refractive_index_at_long_wavelengths": 2.6, "electronic_permittivity": 6.74, "refractive_index_at_589_nm": 2.47, "refractive_index_at_589_nm_by_polarisation": {"along b": 2.39, "at 5° from a": 2.5, "nearly perpendicular to the ab plane": 2.59}, "birefringence_at_long_wavelengths": 0.269, "birefringence_at_589_nm": 0.206, "abbe_number": null, "onset_of_direct_absorption_at_1_per_μm_eV": 1.56, "onset_above_band_gap_eV": 0.1, "onset_of_direct_absorption_at_10_per_μm_eV": 1.63, "direct_absorption_at_589_nm_per_μm": 24, "efficiency_of_an_ideal_solar_cell_0.5_μm_thick_by_direct_absorption_percent": 29.6}, "structure": {"cell": {"a": 8.222, "b": 14.215, "c": 8.79, "beta": 108.31}, "sites": [["Rb", "2a", 0, 0, 0], ["Rb", "2d", 0, 0.5, 0.5], ["Rb", "4g", 0, 0.3486, 0], ["Ce", "4h", 0, 0.1684, 0.5], ["Te", "4i", 0.1953, 0, 0.7028], ["Te", "8j", 0.2411, 0.1874, 0.2902]], "relaxed_in": "r²SCAN+rVV10", "starting_structure": "a calculated one, made by putting other elements into a structure from the Materials Project or the Crystallography Open Database and relaxing it with the learned potential PET-OMat"}, "ground_state": {"method": "r²SCAN+rVV10", "program": "dft", "energy_above_hull_meV_per_atom": 63, "magnetic_order": "none"}, "notes_on_the_results": {"notes": ["Every transition is moved up by 0.56 eV, which makes the least direct gap 1.47 eV, as in HSE06. That is also its band gap.", "The transition across r²SCAN+rVV10's least direct gap, at Γ, is forbidden or nearly so: its Kane energy 2|p|²/m is under 0.01 eV. The first transition at that point whose mean Kane energy is 1 eV or more lies 2.35 eV higher.", "The polarisations' onsets lie close together: their spread, from where one reaches 1 per μm to where all do, is 0.05 eV.", "Up to 8 eV, the mean ε₂, smoothed by 0.1 eV, has peaks of 7.2 at 1.9 eV, 5.7 at 3.8 eV and 5.6 at 6.0 eV.", "Light of 589 nm lies above the direct gap, so the index there is the real part of a complex one, which we haven't tested and which can change fast with the wavelength. The mean index doesn't rise from 656 nm to 486, where it is 3.28 and 1.94, so it has no Abbe number.", "Sunlight (AM1.5G) offers 30.2 mA/cm² above the band gap of 1.47 eV, of which a film 500 nm thick on a mirror, with no reflection at its front, absorbs 27.6. With only the radiative loss of a perfect absorber with that gap, a film's efficiency would be 29.6%.", "Spin–orbit coupling, which is left out, narrows the least direct gap by 0.30 eV, and may move the onsets by as much. A solar cell's efficiency could be far from this one.", "The remaining notes are on the crystal's structure and ground state.", "Its Ce comes out tetravalent, with no moment, which is doubtful in a compound without N, O, F or Cl: in our tests Ce was trivalent in all 30 such compounds that had a gap and a measured structure, though most of their formulas ask for that. So the real crystal, if it exists, may have moments on Ce, and then a narrower gap or none, whatever the method's usual error."]}, "run_times": {"this_property": ["HSE06 single point with band energies (12 atoms, 36 k-points, bands at 5 k-points): 3.2 min on 32 vCPUs (Intel Xeon).", "r²SCAN+rVV10 single point with independent-particle optics (12 atoms, 84 k-points, 184 bands, k·p interpolation between the k-points): 26 s on 16 vCPUs (AMD EPYC).", "r²SCAN+rVV10 single point with independent-particle optics (12 atoms, 84 k-points, 1 k-point for the optics, 46 empty bands): 29 s on 16 vCPUs (AMD EPYC).", "Together these used 2.0 vCPU-hours."]}}